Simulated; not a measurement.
{"formula": "MgIr2", "space_group": "P6_3/mmc", "property": "plasma frequency and Fermi velocity", "method": {"name": "r²SCAN", "program": "The DFT code and BoltzTraP2 26.3.1", "known_error": "In our tests on 28 metals, its plasma frequencies missed the measured ones by 13% in the median and were mostly too high, most of all in the magnets Fe and FeSn, at 1.7 and 2.6 times the measured."}, "notes": ["BoltzTraP2 interpolated the bands from 585 irreducible k-points. The sums over the Fermi surface are at 300 K, without spin–orbit coupling. The plasma frequency is Drude's, unscreened. All electrons are taken to have one mean free path λ, which isn't calculated. Correlations that make electrons heavier are left out."], "values": {"plasma_frequency_eV": 4.47, "rms_fermi_velocity_1e5_m_per_s": 4.07, "resistivity_times_mean_free_path_1e-16_ohm_m2": 11.1, "lowest_plasma_frequency_eV": 4.14, "highest_plasma_frequency_eV": 4.63, "resistivity_times_mean_free_path_along_best_axis_1e-16_ohm_m2": 10.9, "resistivity_times_mean_free_path_along_worst_axis_1e-16_ohm_m2": 11.5}, "structure": {"cell": {"a": 5.166, "c": 8.39}, "sites": [["Mg", "4f", "1/3", "2/3", 0.0695], ["Ir", "2a", 0, 0, 0], ["Ir", "6h", 0.828, 0.656, 0.25]], "relaxed_in": "r²SCAN", "starting_structure": "a measured one from the Crystallography Open Database"}, "ground_state": {"method": "r²SCAN", "program": "dft", "energy_above_hull_meV_per_atom": 16, "magnetic_order": "none"}, "notes_on_the_results": {"notes": ["The plasma frequency is 4.63 eV in the ab plane and 4.14 along c, with a root mean square of 4.47.", "The resistivity times λ is 10.9 × 10⁻¹⁶ Ω m² in the ab plane and 11.5 along c, with a harmonic mean of 11.1."]}, "run_times": {"this_property": ["r²SCAN single point with band energies (12 atoms, 320 k-points, bands at 48 k-points): 19 s on 4 vCPUs (AMD EPYC).", "r²SCAN single point with band energies, 6 runs (12 atoms, 320 k-points): from 9 s (bands at 105 k-points) to 21 s (bands at 585 k-points) on 16 vCPUs (AMD EPYC), summing to 92 s.", "BoltzTraP2, band interpolation and Boltzmann transport, 4 runs (12 atoms, 12 bands): from 4 s (48 irreducible k-points) to 8 s (585 irreducible k-points) on 4 vCPUs (AMD EPYC), summing to 23 s.", "Together these used 27 vCPU-minutes."]}}